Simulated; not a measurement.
{"formula": "Nb2V3P2", "space_group": "C2/m", "property": "relaxed structure and formation energy", "method": {"name": "r²SCAN", "program": "dft", "known_error": "On compounds other than oxides and halides in our tests, it missed measured formation enthalpies by 0.06 eV per atom and volumes by 1.6% on average. Its competing phases and elements may have used any of our builds. Put on one zero, their energies agreed within 0.13 meV per atom in nine of ten, but about one magnetic run in fifty ended in another state."}, "notes": ["A learned potential took the relaxation's first steps, and DFT finished it. No distortion of lower symmetry was looked for, except any that an order of spins or orbitals brings, so the crystal may be unstable against one.", "The hull is built from a list of measured and predicted phases of these elements, in the same method. Most of those were relaxed by a learned potential and then loosely by DFT, which in a few left the potential's cell as it was.", "In our tests the cohesive energies of 22 transition metals missed by 0.4 eV per atom on average, and a compound carries its elements' errors in proportion.", "The states at the Fermi level are averaged over about 0.1 eV.", "A label such as V1 counts that element's sites, in the structure's order.", "The formation energy is relative to bcc Nb, bcc V and black P (measured enthalpies usually start from red P or else from white P, which lies higher).", "Our list of phases has no other structure of this formula, so none was compared."], "values": {"formation_energy_eV_per_atom": -0.798, "energy_above_hull_meV_per_atom": 76, "cohesive_energy_eV_per_atom": 5.61, "band_gap_eV": 0.0, "states_at_fermi_level_per_eV_per_atom": 0.77, "unenhanced_sommerfeld_coefficient_mJ_per_K2_per_mol_of_atoms": 1.8, "density_g_per_cm3": 6.74, "volume_Å3_per_atom": 14.1, "magnetic_order": "none", "dimensions_of_bonding": 3, "is_polar": false, "nearest_neighbours_Å": {"V–P": 2.36, "Nb–P": 2.56}, "neighbours": {"Nb": "4 P (2 at 2.56, 1 at 2.76 and 1 at 2.80 Å), 8 V at 2.80 to 3.20 Å and 4 Nb at 3.37 Å", "V1": "4 P at 2.36 Å, 2 V at 2.72 Å and 6 Nb (4 at 2.80 and 2 at 3.20 Å)", "V2": "3 P (2 at 2.38 and 1 at 2.40 Å), 4 V (2 at 2.68, 1 at 2.72 and 1 at 2.89 Å) and 5 Nb (2 at 2.84, 2 at 2.91 and 1 at 3.18 Å)", "P": "5 V (2 at 2.36, 2 at 2.38 and 1 at 2.40 Å) and 4 Nb (2 at 2.56, 1 at 2.76 and 1 at 2.80 Å)"}, "lowest_mixture_of_other_formulas": [{"formula": "NbV2P", "space_group": "Cmcm", "share_of_atoms": 0.571, "formation_energy_eV_per_atom": -0.786, "structure_is_from": "Alexandria"}, {"formula": "NbVP", "space_group": "Pnma", "share_of_atoms": 0.429, "formation_energy_eV_per_atom": -0.99, "structure_is_from": "the Materials Project"}], "energy_above_that_mixture_meV_per_atom": 76}, "structure": {"cell": {"a": 9.378, "b": 3.375, "c": 6.796, "beta": 113.43}, "sites": [["Nb", "4i", 0.3716, 0, 0.2164], ["V", "2a", 0, 0, 0], ["V", "4i", 0.1292, 0, 0.4355], ["P", "4i", 0.3349, 0, 0.7866]], "relaxed_in": "r²SCAN", "before_relaxation": {"source": "a calculated one from the Alexandria database", "space_group": "C2/m", "cell": {"a": 9.44, "b": 3.39, "c": 6.821, "beta": 113.53}, "sites": [["Nb", "4i", 0.3687, 0, 0.2136], ["V", "2a", 0, 0, 0], ["V", "4i", 0.1281, 0, 0.4354], ["P", "4i", 0.3354, 0, 0.786]]}}, "notes_on_the_results": {"notes": ["Through its 4 P, Nb shares edges with 3 Nb and 4 V, and corners with 6 Nb (Nb–P–Nb 82 to 139°) and 12 V. Through its 4 P, V1 shares edges with 6 Nb and 4 V, and corners with 4 Nb and 8 V (V–P–V 132 to 133°). Through its 3 P, V2 shares edges with 1 Nb and 3 V, and corners with 10 Nb and 6 V (V–P–V 91 to 133°).", "No lower state came from starting with parallel or opposed spins."]}, "run_times": {"relaxation_and_ground_state": ["The learned potential PET-OMat, first guess at the structure, which DFT may not use (7 atoms): 9 s on 4 vCPUs (AMD EPYC).", "r²SCAN single point, 8 runs (7 atoms): from 8 s (432 k-points, light settings) to 18 s (432 k-points, spin-polarised, light settings) on 4 vCPUs (AMD EPYC), summing to 98 s.", "r²SCAN single point, 5 runs: from 7 s (7 atoms, 972 k-points) to 17 s (14 atoms, 200 k-points, spin-polarised, light settings) on 16 vCPUs (AMD EPYC), summing to 64 s.", "r²SCAN relaxation, 2 runs (7 atoms): 12 s (432 k-points, 8 steps) and 20 s (972 k-points, 6 steps) on 16 vCPUs (AMD EPYC).", "r²SCAN single point with band energies (7 atoms, 480 k-points, bands at 593 k-points): 13 s on 16 vCPUs (AMD EPYC).", "Together these used 36 vCPU-minutes."]}}